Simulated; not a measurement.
{"formula": "ThFeAsN", "space_group": "P4/nmm", "property": "Bader charges", "method": {"name": "r²SCAN, with Bader's analysis of the density", "program": "our DFT code", "known_error": "In our tests on over 100 crystals, our DFT code's and VASP's mean charges of an element differed by 0.01 e in the median, and by about 0.3 e at most, in perchlorates, where our DFT code's match a calculation with all the electrons."}, "notes": ["A Bader charge is not an oxidation state: in a salt it's usually smaller, and in an alloy it also counts how the atoms share the space.", "Our own script averages the atoms' charges, and gives any maximum of the density on a bond between two like atoms of a non-metal or metalloid to those atoms.", "The values leave out spin–orbit coupling.", "The remaining notes are on the crystal's structure and ground state.", "In square sheets of Fe in tetrahedra, r²SCAN gives moments that are too large, and often a gap. Real crystals with such sheets are mostly metals, with smaller moments or, as in FeSe and LiFeAs, no magnetic order.", "r²SCAN can choose the wrong magnetic order, or give one to a crystal that really has none."], "caution": "The crystal's structure or ground state is in some doubt; see the notes after the results.", "values": {"mean_charges_e": {"Th": 2.36, "Fe": 0.51, "As": -1.16, "N": -1.71}, "mean_basin_volumes_Å3": {"Th": 20.1, "Fe": 13.4, "As": 25.5, "N": 13.5}}, "structure": {"origin_choice": 2, "cell": {"a": 4.059, "c": 8.803}, "sites": [["Th", "2c", 0.25, 0.25, 0.3683], ["Fe", "2a", 0.75, 0.25, 0], ["As", "2c", 0.25, 0.25, 0.8445], ["N", "2b", 0.75, 0.25, 0.5]], "relaxed_in": "r²SCAN", "starting_structure": "a calculated one from the Open Quantum Materials Database"}, "ground_state": {"method": "r²SCAN", "program": "our DFT code", "energy_above_hull_meV_per_atom": 0, "magnetic_order": "antiferromagnetic"}, "notes_on_the_results": {"notes": ["The remaining notes are on the crystal's structure and ground state.", "In its magnetic order, a distortion strains the crystal by up to 0.8%, which is averaged out in the structure that is given."]}, "run_times": {"this_property": ["Our DFT code, r²SCAN single point with Bader charges (16 atoms, 147 k-points, spin-polarised): 32 s on 16 vCPUs (AMD EPYC)."]}}